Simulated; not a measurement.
{"material": "amorphous Ta₇₁Nb₂₁La₈ oxide", "family": "optical oxide films and glasses", "design": {"base": "Ta", "second": "Nb", "second_percent": 21, "third": "La", "third_percent": 8, "fourth": null, "fourth_percent": 0}, "nominal_atomic_percent": {"La": 2.34, "Nb": 6.14, "O": 70.76, "Ta": 20.76}, "method": "One cell of this glass, which learned potentials quenched from the melt and DFT then relaxed. One cell's values scatter about the glass's. Springs kept the hot anions from pairing. So fast a quench leaves more disorder than a real glass has, and the composition may really crystallise or unmix. VASP then calculated the cells in r²SCAN+rVV10 at one k-point, without spin. A cell counts as relaxed if no force is over 0.15 eV/Å. A learned potential proposes how the ions follow a strain or a field, and directions in which it slides are pinned. That can leave one cell's modulus a fifth too high. The moduli are Voigt's averages, an upper bound. Neighbours are counted within 1.32 times the cation's usual distance to its three nearest anions, and their means are over the cations. The mean bond length averages each kind of bond's median. The formation energy is from the elements' crystals and molecules, whose runs had their own cutoff and k-meshes, with no correction. The electrons' responses are plain r²SCAN's. The spectrum is of independent electrons on a finer mesh, with the empty bands raised by HSE06's shift. Tauc's line is fitted where α is 30,000 to 200,000 per cm, and no gap is given where it ends well below the cells' lowest transitions. The index is at 633 nm, from ε∞ in a finite field, with that spectrum's dispersion.", "check_against_measurements": {"summary": "Against measurements on dense films and bulk glasses of oxides and oxynitrides, this method's mean error, and its root-mean-square error in a change, were: density 1% low and 5% (45 cases); Young's modulus 18% low and 21% (29 cases); index 1% high and 3% (34 cases); dielectric constant κ 3% low and 37% (76 cases); Tauc gap 13% low and 23% (31 cases, and 1 with no value). Over amorphous materials of all sorts, they were 1% high and 2% for 50 bond lengths, and 1% high and 13% for 53 coordination numbers. No formation energy or thermal conductivity was compared.", "properties": {"density": {"bar": "met", "least_change_taken_as_resolved": "12%"}, "Young's modulus": {"bar": "missed, with an error in a change of 21% (23% among films), against a bar of 11% and 64% for predicting no change", "least_change_taken_as_resolved": "26%"}, "refractive index": {"bar": "missed, with an error in a change of 4.1% among films, against a bar of 3.5% and 19% for predicting no change", "least_change_taken_as_resolved": "7%"}, "dielectric constant κ": {"bar": "missed, with an error in a change of 37% (45% among films), against a bar of 15% and 90% for predicting no change", "least_change_taken_as_resolved": "57%"}, "Tauc gap": {"bar": "missed, with an error in a change of 23%, against a bar of 9% and 39% for predicting no change", "least_change_taken_as_resolved": "26%"}, "mean bond length": {"bar": "missed, with an error in a change of 2.7% among films, against a bar of 2% and 22% for predicting no change", "least_change_taken_as_resolved": "4%"}, "mean coordination number": {"bar": "missed, with an error in a change of 13% (15% among films), against a bar of 10% and 69% for predicting no change", "least_change_taken_as_resolved": "17%"}}}, "atoms_in_the_cell": {"La": 2, "Nb": 6, "O": 68, "Ta": 20}, "density_g_per_cm3": 6.732, "youngs_modulus_gpa": 77.834, "mean_coordination": 5.821, "mean_bond_length_angstrom": 2.009, "formation_energy_ev_per_atom": -3.031, "static_dielectric_constant": 19.514, "refractive_index": 2.097, "tauc_gap_ev": 4.522, "bulk_modulus_gpa": 66.917, "shear_modulus_gpa": 29.795, "electronic_dielectric_constant": 4.21, "hse06_gap_between_levels_at_gamma_ev": 4.375, "failures": [], "structure_from_the_learned_potential": {"cubic_cell_side_angstrom": 11.156, "positions_angstrom": {"La": [[6.167, 2.656, 2.43], [0.819, 6.031, 9.383]], "Nb": [[1.472, 1.258, 9.351], [6.805, 10.332, 0.414], [4.142, 4.461, 7.699], [6.683, 1.065, 6.372], [2.884, 0.243, 2.76], [0.371, 3.399, 0.861]], "O": [[3.176, 9.926, 1.569], [1.236, 9.991, 3.72], [5.514, 0.014, 10.549], [4.052, 1.429, 2.155], [6.041, 10.493, 5.994], [7.319, 6.168, 6.603], [7.098, 5.054, 3.874], [8.889, 8.495, 6.116], [1.365, 2.364, 10.864], [8.543, 3.043, 3.344], [0.738, 7.325, 3.252], [5.213, 6.287, 8.537], [4.227, 9.671, 8.226], [2.621, 5.095, 8.421], [2.374, 1.681, 4.493], [1.45, 4.982, 0.298], [8.171, 10.615, 10.205], [8.521, 6.833, 2.583], [11.119, 2.087, 5.977], [5.651, 2.728, 0.184], [9.736, 9.346, 3.361], [6.682, 8.293, 8.773], [10.079, 10.732, 1.043], [9.673, 6.245, 4.542], [8.502, 3.755, 5.976], [1.748, 4.074, 5.454], [6.323, 1.266, 8.166], [11.128, 5.918, 6.845], [3.542, 2.804, 6.883], [6.598, 0.673, 3.839], [7.045, 8.622, 4.153], [10.576, 4.081, 4.295], [5.573, 6.86, 1.825], [4.994, 5.067, 6.112], [8.493, 1.101, 6.032], [1.765, 5.228, 3.256], [10.688, 0.873, 9.676], [7.327, 6.085, 10.498], [2.792, 7.795, 8.976], [10.182, 4.432, 10.373], [4.332, 3.821, 3.435], [1.45, 2.987, 2.295], [1.182, 2.68, 8.156], [0.447, 8.576, 8.084], [2.45, 9.238, 6.207], [3.438, 1.564, 9.572], [3.614, 8.092, 3.527], [1.805, 10.511, 9.628], [7.959, 4.695, 1.27], [6.134, 2.698, 5.583], [0.138, 7.313, 0.191], [7.553, 0.593, 1.26], [1.959, 0.385, 7.341], [0.137, 8.029, 5.384], [7.62, 8.507, 0.643], [5.71, 9.707, 2.104], [5.253, 3.574, 8.865], [10.095, 0.993, 3.75], [2.214, 6.66, 5.402], [3.989, 10.564, 4.164], [10.021, 2.303, 0.951], [9.226, 7.054, 8.498], [7.857, 4.593, 8.71], [10.579, 5.069, 1.895], [2.74, 7.161, 1.12], [8.146, 2.33, 10.304], [4.888, 8.426, 10.944], [1.191, 0.568, 1.949]], "Ta": [[1.856, 2.051, 6.416], [9.582, 2.445, 5.025], [8.817, 8.065, 4.256], [8.373, 4.172, 10.463], [5.839, 10.206, 4.054], [2.3, 9.489, 8.13], [2.031, 8.426, 4.599], [10.369, 7.676, 7.034], [9.301, 0.795, 10.917], [7.375, 6.516, 8.453], [0.622, 5.796, 4.878], [6.795, 4.583, 5.617], [4.118, 8.28, 1.683], [4.793, 8.098, 9.127], [0.997, 6.463, 1.524], [7.262, 6.783, 1.134], [10.862, 10.846, 2.744], [9.1, 4.862, 3.121], [2.573, 3.56, 3.74], [5.246, 1.827, 9.797]]}}, "structure_relaxed_by_dft": {"cubic_cell_side_angstrom": 11.099, "positions_angstrom": {"La": [[6.173, 2.66, 2.47], [0.409, 5.325, 9.244]], "Nb": [[1.533, 1.293, 9.355], [6.756, 10.239, 0.421], [4.091, 4.656, 7.739], [6.606, 1.048, 6.221], [2.85, 0.291, 2.676], [0.188, 3.272, 0.996]], "O": [[3.171, 9.933, 1.503], [1.185, 9.937, 3.629], [5.521, 0.203, 10.573], [4.028, 1.487, 2.057], [5.95, 10.403, 5.991], [7.326, 6.113, 6.618], [7.03, 5.057, 3.878], [8.867, 8.451, 6.175], [1.239, 2.342, 10.855], [8.481, 3.013, 3.372], [0.677, 7.259, 3.145], [5.228, 6.337, 8.471], [4.34, 9.78, 8.122], [2.522, 5.254, 8.369], [2.426, 1.716, 4.524], [1.37, 4.797, 0.329], [8.1, 10.399, 10.123], [8.478, 6.813, 2.617], [11.07, 2.117, 6.051], [6.188, 2.955, 0.029], [9.573, 9.39, 3.451], [6.788, 8.26, 8.712], [10.065, 10.443, 0.98], [9.6, 6.212, 4.581], [8.415, 3.696, 5.994], [1.766, 4.095, 5.417], [6.148, 1.366, 8.027], [0.051, 5.939, 6.799], [3.535, 2.937, 6.955], [6.542, 0.623, 3.895], [6.94, 8.51, 4.22], [10.513, 4.071, 4.325], [5.479, 6.815, 1.746], [4.943, 5.086, 6.08], [8.424, 1.051, 6.005], [1.75, 5.205, 3.176], [10.74, 0.69, 9.548], [7.265, 6.005, 10.466], [2.918, 7.884, 8.846], [9.885, 4.135, 10.57], [4.341, 3.859, 3.321], [1.347, 2.903, 2.393], [1.172, 2.792, 8.197], [0.477, 8.809, 7.962], [2.493, 9.243, 6.118], [3.486, 1.704, 9.633], [3.623, 8.074, 3.442], [1.994, 10.524, 9.641], [7.854, 4.652, 1.365], [6.045, 2.687, 5.433], [0.027, 7.02, 11.083], [7.568, 0.498, 1.283], [2.032, 0.488, 7.346], [0.152, 7.974, 5.32], [7.592, 8.426, 0.685], [5.681, 9.647, 2.115], [5.129, 3.726, 8.941], [10.087, 1.024, 3.754], [2.241, 6.652, 5.289], [3.902, 10.525, 4.107], [9.94, 1.984, 1.02], [9.317, 6.882, 8.49], [7.741, 4.47, 8.716], [10.484, 4.987, 1.925], [2.675, 7.182, 0.98], [8.267, 2.067, 10.024], [4.953, 8.576, 10.854], [1.16, 0.556, 1.869]], "Ta": [[1.895, 2.167, 6.418], [9.555, 2.418, 5.044], [8.739, 8.024, 4.302], [7.999, 3.896, 10.482], [5.74, 10.087, 4.056], [2.373, 9.547, 8.067], [2.038, 8.421, 4.534], [10.402, 7.72, 7.052], [9.325, 0.594, 10.756], [7.423, 6.47, 8.468], [0.613, 5.816, 4.8], [6.727, 4.563, 5.616], [4.073, 8.251, 1.587], [4.857, 8.204, 9.02], [0.965, 6.375, 1.382], [7.212, 6.702, 1.155], [10.764, 10.78, 2.688], [9.016, 4.853, 3.162], [2.583, 3.574, 3.703], [5.313, 1.912, 9.685]]}}, "run_times": ["melt and quench on the learned potential PET-MAD-S 1.6 (with VASP's single points, to correct its pressure), 6 runs (96 to 102 atoms): 6,714 to 12,740 s each on 4 vCPUs (AMD EPYC).", "r²SCAN+rVV10 relaxation in VASP, 6 runs (96 to 102 atoms): 1,223 to 3,058 s each on 16 vCPUs (AMD EPYC, Intel Xeon).", "r²SCAN response to a field in VASP, 4 runs (96 to 102 atoms): 2,504 to 6,392 s each on 16 vCPUs (AMD EPYC, Intel Xeon).", "r²SCAN+rVV10 force constants in VASP, 4 runs (96 to 102 atoms): 564 to 1,455 s each on 16 vCPUs (AMD EPYC, Intel Xeon).", "r²SCAN+rVV10 elastic constants in VASP, 5 runs (96 to 102 atoms): 1,290 to 1,812 s each on 16 vCPUs (AMD EPYC, Intel Xeon).", "HSE06 levels in VASP, 4 runs (96 to 102 atoms): 293 to 440 s each on 16 vCPUs (AMD EPYC, Intel Xeon).", "r²SCAN optical spectrum in VASP, 4 runs (96 to 102 atoms): 567 to 1,364 s each on 16 vCPUs (AMD EPYC, Intel Xeon).", "r²SCAN response to a field in VASP (again, by damped steps, as the Born charges had missed their sum rule) (102 atoms): 5,644 s on 16 vCPUs (AMD EPYC).", "r²SCAN+rVV10 elastic constants in VASP, with no result: 1,855 s on 16 vCPUs (AMD EPYC)."]}